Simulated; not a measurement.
{"formula": "CoSbS", "space_group": "Pbca", "property": "elastic stiffness", "method": {"name": "r²SCAN, from the stresses under strains of about 1% with the atoms relaxed, at 0 K", "program": "dft", "known_error": "In our tests of r²SCAN on semiconductors and insulators without moments, the bulk modulus was typically 6% from the measured one (167 crystals), and the shear modulus 4%, mostly too high (57)."}, "notes": ["The constants are the independent ones, in Voigt's notation, with x along a and y in the plane of a and b.", "The first three moduli are a polycrystal's, as Hill's means of Reuss's and Voigt's bounds, and they give the sound speeds and the Debye temperature. The hydrostatic bulk modulus is a single crystal's, in the limit of zero pressure. The minimum conductivity is Cahill's estimate of what vibrations alone would carry in the same solid fully disordered, at high temperature, and isn't the crystal's.", "An elastically stable crystal can still have unstable vibrations.", "The values leave out spin–orbit coupling."], "caution": "The crystal's structure or ground state is in some doubt; see the notes after the results.", "structure": {"cell": {"a": 5.845, "b": 5.924, "c": 11.669}, "sites": [["Co", "8c", 0.0152, 0.1801, 0.1401], ["Sb", "8c", 0.1297, 0.1916, 0.9305], ["S", "8c", 0.1254, 0.5563, 0.1859]], "relaxed_in": "r²SCAN", "starting_structure": "a calculated one from the Materials Project"}, "values": {"bulk_modulus_GPa": 116, "shear_modulus_GPa": 87.3, "young_modulus_GPa": 210, "poisson_ratio": 0.2, "elastically_stable": true, "elastic_constants_GPa": {"C11": 274, "C12": 49.3, "C13": 48.3, "C22": 225, "C23": 49.9, "C33": 257, "C44": 73.5, "C55": 80.6, "C66": 84.0}, "density_g_per_cm3": 6.99, "hydrostatic_bulk_modulus_GPa": 116, "bulk_modulus_bounds_GPa": [116, 117], "shear_modulus_bounds_GPa": [86.5, 88.2], "universal_anisotropy_index": 0.1, "bulk_over_shear_modulus": 1.33, "young_moduli_along_x_y_z_GPa": [258, 209, 240], "linear_compressibilities_along_x_y_z_per_TPa": [2.57, 3.27, 2.78], "longitudinal_sound_speed_km_per_s": 5.77, "transverse_sound_speed_km_per_s": 3.53, "mean_sound_speed_km_per_s": 3.9, "debye_temperature_K": 453, "minimum_lattice_thermal_conductivity_W_per_m_K": 1.1}, "measured": ["Measured: Debye temperature 426 K (orthorhombic Pbca, single crystal, calorimetric, heat capacity).", "Measured: density 6.9 g/cm³ (paracostibite, natural mineral, measured density).", "Measured: density 6.97 g/cm³ (paracostibite, calculated from X-ray cell).", "Measured: density 7.1 g/cm³ (paracostibite, X-ray density from cell).", "Measured on CoSbS (phase not stated): longitudinal speed of sound 5878 m/s, or 5.878 km/s (ultrasonic).", "Measured on CoSbS (phase not stated): longitudinal speed of sound 5878 m/s (ultrasonic).", "Measured on CoSbS (phase not stated): transverse speed of sound 3542 m/s (ultrasonic)."], "ground_state": {"method": "r²SCAN", "program": "dft", "energy_above_hull_meV_per_atom": 50, "magnetic_order": "none"}, "notes_on_the_results": {"notes": ["The remaining notes are on the crystal's structure and ground state.", "The crystal lies 50 meV per atom above another structure of this formula, a measured one (COD 9004094) in space group Pbca too but with its atoms arranged differently.", "In r²SCAN, a gap as narrow as this crystal's is often half the real one, or less."]}, "run_times": {"this_property": ["r²SCAN relaxation in a fixed cell for the elastic constants, 6 runs (24 atoms, 144 k-points): from 47 s (4 steps) to 64 s (5 steps) on 16 vCPUs (AMD EPYC), summing to 5.5 min."]}}